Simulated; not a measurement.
{"formula": "TlAgCdCl6", "space_group": "P-31c", "property": "Bader charges", "method": {"name": "r²SCAN+rVV10, with Bader's analysis of the density", "program": "our DFT code", "known_error": "In our tests on over 100 crystals, our DFT code's and VASP's mean charges of an element differed by 0.01 e in the median, and by about 0.3 e at most, in perchlorates, where our DFT code's match a calculation with all the electrons."}, "notes": ["A Bader charge is not an oxidation state: in a salt it's usually smaller, and in an alloy it also counts how the atoms share the space.", "Our own script averages the atoms' charges, and gives any maximum of the density on a bond between two like atoms of a non-metal or metalloid to those atoms.", "The values leave out spin–orbit coupling.", "The remaining notes are on the crystal's structure and ground state.", "r²SCAN+rVV10 puts Cu's and Ag's filled d levels too high, so such a compound's gap is typically 1 to 2 eV too narrow, and can close."], "values": {"mean_charges_e": {"Tl": 1.38, "Ag": 0.69, "Cd": 1.22, "Cl": -0.55}, "mean_basin_volumes_Å3": {"Tl": 17.8, "Ag": 19.3, "Cd": 15.7, "Cl": 28.5}}, "structure": {"cell": {"a": 6.593, "c": 11.91}, "sites": [["Tl", "2c", "1/3", "2/3", 0.25], ["Ag", "2b", 0, 0, 0], ["Cd", "2d", "2/3", "1/3", 0.25], ["Cl", "12i", 0.0018, 0.3456, 0.1257]], "relaxed_in": "r²SCAN+rVV10", "starting_structure": "a calculated one from the Alexandria database"}, "ground_state": {"method": "r²SCAN+rVV10", "program": "our DFT code", "energy_above_hull_meV_per_atom": 2, "magnetic_order": "none"}, "run_times": {"this_property": ["Our DFT code, r²SCAN+rVV10 single point with Bader charges (18 atoms, 144 k-points): 17 s on 16 vCPUs (Intel Xeon)."]}}